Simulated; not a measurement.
{"formula": "La2YAu2", "space_group": "P4/mbm", "property": "Bader charges", "method": {"name": "r²SCAN, with Bader's analysis of the density", "program": "our DFT code", "known_error": "In our tests on over 100 crystals, our DFT code's and VASP's mean charges of an element differed by 0.01 e in the median, and by about 0.3 e at most, in perchlorates, where our DFT code's match a calculation with all the electrons."}, "notes": ["A Bader charge is not an oxidation state: in a salt it's usually smaller, and in an alloy it also counts how the atoms share the space.", "Our own script averages the atoms' charges, and gives any maximum of the density on a bond between two like atoms of a non-metal or metalloid to those atoms.", "Electrons between the atoms, as in an electride, count as an atom's unless the density has a maximum there.", "The values leave out spin–orbit coupling."], "structure": {"cell": {"a": 8.395, "c": 4.006}, "sites": [["La", "4g", 0.1658, 0.6658, 0], ["Y", "2b", 0, 0, 0.5], ["Au", "4h", 0.3677, 0.8677, 0.5]], "relaxed_in": "r²SCAN", "starting_structure": "a calculated one from the Alexandria database"}, "values": {"mean_charges_e": {"La": 1.32, "Y": 0.93, "Au": -1.78}, "mean_basin_volumes_Å3": {"La": 24.4, "Y": 25.7, "Au": 33.3}}, "ground_state": {"method": "r²SCAN", "program": "our DFT code", "energy_above_hull_meV_per_atom": 38, "magnetic_order": "none"}, "run_times": {"this_property": ["Our DFT code, r²SCAN single point with Bader charges (10 atoms, 300 k-points): 31 s on 4 vCPUs (AMD EPYC)."]}}